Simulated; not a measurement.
{"formula": "GdRh2Si2", "space_group": "I4/mmm", "property": "relaxed structure and ground state", "method": {"name": "PBE+D3", "program": "dft", "in_general": "The crystal is relaxed with density functional theory in a plane-wave PAW code, using PBE+D3, with spin. That is PBE, a GGA functional, with the D3(BJ) correction for dispersion forces. DFT starts from a learned potential's guess (PET-MAD or PET-OMat) where that lies near the starting structure, and from the starting structure too where the guess goes far. A few collinear magnetic orders are tried wherever a moment survives, and the relaxation keeps the starting symmetry unless such an order lowers it. All this is at 0 K, for perfectly ordered crystals, without zero-point energy, spin–orbit coupling or a Hubbard U."}, "values": {"volume_Å3_per_atom": 16.11, "density_g_per_cm3": 8.64, "formation_energy_eV_per_atom": -1.173, "band_gap_eV": 0.0, "magnetic_order": "antiferromagnetic", "net_spin_moment_μB_per_formula_unit": 0.0, "largest_atomic_spin_moment_μB": 7.01}, "structure": {"cell": {"a": 4.026, "c": 9.938}, "sites": [["Gd", "2a", 0, 0, 0], ["Rh", "4d", 0, 0.5, 0.25], ["Si", "4e", 0, 0, 0.3785]], "relaxed_in": "PBE+D3", "starting_structure": "a calculated one from the Materials Project", "before_relaxation": {"space_group": "I4/mmm", "cell": {"a": 4.054, "c": 10.013}, "sites": [["Gd", "2a", 0, 0, 0], ["Rh", "4d", 0, 0.5, 0.25], ["Si", "4e", 0, 0, 0.3769]]}}, "notes_on_the_results": {"notes": ["Relaxed GdRh₂Si₂: space group I4/mmm, 5 atoms in the primitive cell, 16.11 Å³ per atom, 8.64 g/cm³", "Neighbours: Gd has 8 Si at 3.09 Å and 8 Rh at 3.20 Å. Rh has 4 Si at 2.38 Å, 4 Rh at 2.85 Å and 4 Gd at 3.20 Å. Si has 4 Rh at 2.38 Å, 1 Si at 2.42 Å and 4 Gd at 3.09 Å.", "Formation energy: −1.173 eV per atom, from hcp Gd (space group P6_3/mmc, antiferromagnetic in PBE+D3, unlike the real metal), fcc Rh (space group Fm-3m) and Si (space group Fd-3m).", "Magnetism: antiferromagnetic, with no net moment. Spins are parallel out to 5.69 Å, and opposed in all of the Gd–Gd pairs at 5.73 Å and in none at 8.05 Å. The spins form alternating (001) layers, 5.0 Å apart. The moments within atomic spheres, whose radii are about 0.4 of each atom's shortest bond and so grow with it, are Gd ±7.01 μB.", "This is the lowest state found from four collinear starts. On the structure relaxed from parallel spins, rougher runs with fewer k-points give the states these energies in meV per Gd, by the share of Gd–Gd pairs that are opposed: this order (none at 4.03 Å, none at 5.69 Å and all at 5.73 Å), −21; all at 4.03 Å, none at 5.69 Å and half at 5.73 Å, −7.2; half at 4.03 Å, all at 5.69 Å and half at 5.73 Å, −0.9; parallel, 0. With the full k-points, and relaxed only where that promised a gain, this state lies 21 meV per Gd below parallel spins. Relaxing this order promised next to no gain, so its structure is the one to which the parallel start relaxed.", "Band gap (PBE+D3): none, so it is a metal. The density of states at the Fermi level, averaged over about 0.1 eV, is 0.33 per eV per atom."]}, "run_times": {"this_calculation": ["PBE+D3 single point, 10 runs (spin-polarised): from 4 s (5 atoms, 128 k-points) to 13 s (10 atoms, 576 k-points) on 4 vCPUs (AMD EPYC), summing to 74 s.", "PBE+D3 relaxation (5 atoms, 512 k-points, spin-polarised, 6 steps): 9 s on 4 vCPUs (AMD EPYC).", "PBE+D3 single point with band energies (10 atoms, 576 k-points, bands at 148 k-points, spin-polarised): 15 s on 16 vCPUs (AMD EPYC).", "s-dftd3, D3 dispersion energies at several volumes (5 atoms): 1 s on 4 vCPUs (AMD EPYC).", "Together these used 9.6 vCPU-minutes."]}}